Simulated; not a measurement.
{"formula": "Y2Ni2In", "space_group": "P4/mbm", "property": "surface energy and work function", "of": {"face": "(1 1 0)", "termination": "half a plane of In, with Y at 0.75 Å beneath it as cut"}, "method": {"name": "r²SCAN on a slab", "program": "dft", "known_error": "In our r²SCAN tests, work functions were 0.2 eV too low on average and up to 0.7 (37 faces of 16 crystals), and five elements' mean surface energies within 21% of measurement; compounds' are untested."}, "notes": ["The slab has no spin, so any moment that Ni would take up at the face is left out.", "The surface stress is rough: in our test on one face of a metal, it went from 0.8 to 1.9 N/m with the mesh and the thickness.", "The cut leaves half of one plane on each side, and a face that ends in a whole plane can have very different values.", "The cut breaks 21.0 Y–In (3.27 Å), 10.5 Ni–In (2.95 Å) and 10.5 Y–Ni (2.82 Å) bonds per nm², for the two new faces together.", "The slab is bare and stoichiometric. A learned potential (PET-OMat) chose its cut and starting positions, from which r²SCAN relaxed it. A reconstruction may have been missed, and no other thickness was tried.", "The remaining notes are on the crystal's structure and ground state.", "A real form can lie above another if it is made at high pressure or temperature. DFT can also misrank two forms, as r²SCAN puts rutile above anatase, and hcp Co above bcc."], "values": {"surface_energy_J_per_m2": 1.43, "work_function_eV": 3.75, "tensile_surface_stress_averaged_over_directions_N_per_m": 0.9, "outer_atoms_move_out_from_slab_middle_A": {"In": -0.13}}, "structure": {"cell": {"a": 7.374, "c": 3.656}, "sites": [["Y", "4g", 0.1776, 0.6776, 0], ["Ni", "4h", 0.3833, 0.8833, 0.5], ["In", "2b", 0, 0, 0.5]], "relaxed_in": "r²SCAN", "starting_structure": "a calculated one from the Materials Project", "slab": {"atoms": 30, "thickness_A": 15.6, "surface_cell": {"a": 3.66, "b": 10.43, "gamma": 90.0}}}, "ground_state": {"method": "r²SCAN", "program": "dft", "energy_above_hull_meV_per_atom": 34, "magnetic_order": "none"}, "notes_on_the_results": {"notes": ["Another cut of this face gives 1.37 J/m², as the mean of its two sides.", "The remaining notes are on the crystal's structure and ground state.", "The crystal lies 34 meV per atom above another structure of this formula, one from the Materials Project in space group Cmmm."]}, "run_times": {"this_property": ["The learned potential PET-OMat, first guess at the structure, which DFT may not use (10 atoms): 9 s on 4 vCPUs (AMD EPYC).", "The learned potential PET-OMat, screening and relaxations of candidate slabs, 3 runs (at most 112 atoms): from 33 s (1 face) to 4.9 min (10 faces) on 16 vCPUs (AMD EPYC), summing to 6.6 min.", "r²SCAN relaxation in a fixed cell, 4 runs (cell with vacuum, 5 steps): from 33 s (20 atoms, 50 k-points) to 67 s (30 atoms, 40 k-points) on 16 vCPUs (AMD EPYC), summing to 3.5 min.", "r²SCAN single point, 7 runs: from 26 s (10 atoms, 1,080 k-points) to 88 s (40 atoms, 48 k-points, cell with vacuum) on 16 vCPUs (AMD EPYC), summing to 5.5 min.", "Together these used 4.2 vCPU-hours.", "These runs were for 4 cuts of its faces together."]}}